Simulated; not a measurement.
{"formula": "Ca2PtSnO6", "space_group": "P2_1/c", "property": "point defect", "of": {"defect": "F on O's site", "site": ["O", "4e", 0.1398, 0.2014, 0.4462]}, "method": {"name": "HSE06 supercell at one k-point, with the atoms held where r²SCAN left them after a search in PBEsol, and corrected for its size", "program": "VASP 6.6.1, with our DFT code for the band gap and the permittivities, and pydefect 0.10.1 for the correction"}, "notes": ["This method has missed carriers that trap themselves on low-spin Co in its oxides, so it may miss one on Pt here, and a level near a band edge may in truth be deeper.", "Only the nearest neighbours are listed, so longer bonds may be left out.", "The remaining notes are on the crystal's structure and ground state.", "In our tests on compounds of Rh, Ir, Pd, Pt or Au with oxygen or a halogen, the gap in r²SCAN was typically 30 to 50% narrower than HSE06's, which may itself be too wide."], "caution": "Some of these results are doubtful; see the notes after them.", "structure": {"cell": {"a": 5.456, "b": 5.64, "c": 9.451, "beta": 124.56}, "sites": [["Ca", "4e", 0.2319, 0.0589, 0.7487], ["Pt", "2a", 0, 0, 0], ["Sn", "2d", 0.5, 0, 0.5], ["O", "4e", 0.1398, 0.2014, 0.4462], ["O", "4e", 0.245, 0.6999, 0.4441], ["O", "4e", 0.3537, 0.0382, 0.2471]], "relaxed_in": "r²SCAN", "starting_structure": "a calculated one from the Alexandria database"}, "values": {"host_band_gap_eV": 2.76, "stable_charges": [1, 0, -1], "transition_levels": [{"charges": "+1/0", "above_valence_band_eV": 1.85, "below_conduction_band_eV": 0.91}, {"charges": "0/-1", "above_valence_band_eV": 2.75, "below_conduction_band_eV": 0.0}]}, "ground_state": {"method": "r²SCAN", "program": "our DFT code", "energy_above_hull_meV_per_atom": 37, "magnetic_order": "none"}, "notes_on_the_results": {"notes": ["Charges from +1 to −1 were calculated, in a supercell of 80 atoms whose images lie 10.9 Å apart. There, at one mean-value k-point, away from Γ, VASP relaxed 13 defect structures with PBEsol, and then, with r²SCAN, the best at each charge that the defect held. A relaxation stops, often at its first step in the second functional, once it is predicted to gain under 4 meV more in the first or 8 meV in the second, and that gain is counted. One that runs out of steps may have up to 50 meV left. The size correction (after Kumagai and Oba) uses a static permittivity of 12.8 to 15.7 by axis. Of three sites it is on the one that is lowest at a charge of +1, by 0.03 and 0.03 eV in PBEsol. Its other charges were started only there, and on another site its levels may differ.", "VASP then ran HSE06 on three of the defect's structures and on the perfect cell, with the atoms held. Those are the states that were stable in r²SCAN or might become so, and the hybrid hasn't tested any other charge. The valence-band top is the perfect cell's highest level, moved by r²SCAN's step from its k-point to the true top, and the gap of 2.8 eV is HSE06's by our DFT code. These values leave out spin–orbit coupling, which narrows the ground state's gap by 0.09 eV.", "As the Fermi level rises through the gap, the defect's charge goes from +1 to 0, then −1. (+1/0) lies 1.85 eV above the valence-band top and 0.91 eV below the conduction-band bottom. (0/−1) lies 2.75 eV above the valence-band top and 0.00 eV below the conduction-band bottom.", "Counting from the valence-band top, the study from r²SCAN's energies, in the same gap, has (+1/0) at 1.94 eV; (0/−1) at 2.73 eV. Not all of that study's levels are settled.", "At a charge of +1, it has 1 Pt at 2.10 Å, 1 Sn at 2.23 Å and 3 Ca at 2.42 to 2.82 Å, where O had 1 Pt at 2.03 Å, 1 Sn at 2.07 Å and 3 Ca at 2.33 to 2.73 Å. At a charge of 0, with one unpaired electron and 67% of the atoms' spin on one Pt, it has 1 Sn at 2.07 Å, 3 Ca at 2.32 to 2.76 Å and 1 Pt at 2.33 Å, where O had 1 Pt at 2.03 Å, 1 Sn at 2.07 Å and 3 Ca at 2.33 to 2.73 Å. At a charge of −1, it has 1 Sn at 2.00 Å, 3 Ca at 2.22 to 2.74 Å and 1 Pt at 2.46 Å, where O had 1 Pt at 2.03 Å, 1 Sn at 2.07 Å and 3 Ca at 2.33 to 2.73 Å, and lies 0.4 Å off the site.", "At a charge of −1, HSE06 leaves a force of 1.0 eV/Å, net of any in the perfect cell, on an atom, so that state might gain up to some tenths of an eV by relaxing.", "The level (0/−1) lies so near the conduction-band bottom that the charge −1 may not be stable. In the study in r²SCAN, the last electron at a charge of −1 is bound hardly more deeply, if at all, than one that traps itself in the perfect crystal, which gains perhaps 0.21 eV with its self-interaction avoided. So it may belong or pass to the host, and that charge may not be stable. In such a compound of Pt, HSE06's gap may be too wide as well as too narrow, and the levels' depths err with it."], "on_the_method": {"known_error": "Twenty donors' levels were 0.13 eV from measured ones on average, but the eight deeper than 0.1 eV were 0.3 off and the worst 1.2."}}, "run_times": {"this_property": ["Our DFT code, r²SCAN single point (20 atoms, 36 k-points): 11 s on 4 vCPUs (AMD EPYC).", "Our DFT code, HSE06 single point with band energies (20 atoms, 40 k-points, bands at 2 k-points): 87 s on 16 vCPUs (AMD EPYC).", "Our DFT code, r²SCAN single point with band energies (20 atoms, 72 k-points, bands at 4 k-points): 14 s on 4 vCPUs (AMD EPYC).", "Our DFT code, r²SCAN DFPT Γ-point phonons, permittivity and Born charges with their ground state (20 atoms, 72 k-points, further k-points of its own for the field's response): 91 s on 16 vCPUs (AMD EPYC).", "pydefect, finite-size charge corrections, 14 runs: 2 to 3 s each on 4 vCPUs, summing to 33 s.", "Its runs, timed or not, include those on the perfect crystal, and the semilocal search for the defect's structures."]}}